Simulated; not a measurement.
{"formula": "Y2Ag", "space_group": "Cmcm", "property": "electric field gradients and quadrupole couplings", "method": {"name": "r²SCAN", "program": "dft", "known_error": "In our tests on 74 crystals, 83 quadrupole couplings of various elements lay typically 10% from the measured ones, and within 25% four times in five, though small ones can be far off."}, "notes": ["The gradients are for atoms at rest. Vzz is the tensor's principal value of largest size. A site's number counts its element's sites in the structure's order."], "caution": "Some of these results are doubtful; see the notes after them.", "values": {"sites": {"Y1": {"Vzz_1e21_V_per_m2": 2.19, "asymmetry": 0.89}, "Y2": {"Vzz_1e21_V_per_m2": 8.68, "asymmetry": 0.14}, "Ag": {"Vzz_1e21_V_per_m2": -3.35, "asymmetry": 0.11, "Vzz_axis": "along c"}}}, "structure": {"cell": {"a": 3.657, "b": 16.599, "c": 5.302}, "sites": [["Y", "4c", 0, 0.0796, 0.25], ["Y", "4c", 0, 0.7791, 0.25], ["Ag", "4c", 0, 0.4256, 0.25]], "relaxed_in": "r²SCAN", "starting_structure": "a calculated one from the Alexandria database"}, "ground_state": {"method": "r²SCAN", "program": "dft", "energy_above_hull_meV_per_atom": 38, "magnetic_order": "none"}, "notes_on_the_results": {"notes": ["By Löwdin's projections, Ag's d orbitals hold 9.74 electrons, and dxy + dx²−y² − (dxz + dyz)/2 − dz² is 0.00, with z along the axis of Vzz. These counts move charge from anions to cations, so they compare only between sites with like neighbours, and to about 0.03 electron. A positive imbalance makes Vzz more positive, but uneven p orbitals, which aren't counted, often outweigh it.", "At Y1 and Y2, a coarser mesh of k-points may change the gradient by up to a quarter, or by 0.04 × 10²¹ V/m² where it is small.", "Where the asymmetry is near 1, Vzz's sign and axis say little.", "The remaining notes are on the crystal's structure and ground state.", "The crystal lies 38 meV per atom above another structure of this formula, one built by analogy with a form of Y₂Au, in space group Pnma."]}, "run_times": {"this_property": ["r²SCAN single point with electric field gradients, 2 runs (6 atoms): 12 s (1,260 k-points) and 18 s (2,500 k-points) on 16 vCPUs (Intel Xeon).", "r²SCAN single point (6 atoms, 560 k-points): 30 s on 4 vCPUs (Intel Xeon).", "Together these used 10 vCPU-minutes."]}}